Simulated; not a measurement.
{"formula": "Ca3AlN3", "space_group": "P2_1/c", "property": "point defect", "of": {"defect": "Al on N's site", "site": ["N", "4e", 0.3397, 0.0685, 0.6762]}, "method": {"name": "DD-RSH-CAM supercell at one k-point, with the atoms held where r²SCAN left them after a search in PBEsol, and corrected for its size", "program": "VASP 6.6.1, with our DFT code for the band gap and the permittivities, and pydefect 0.10.1 for the correction"}, "notes": ["The remaining notes are on the crystal's structure and ground state.", "The gap in r²SCAN is typically 20 to 30% too narrow, by our tests."], "caution": "Some of these results are doubtful; see the notes after them.", "values": {"host_band_gap_eV": 4.04, "stable_charges": null, "transition_levels": [{"charges": "+4/+3", "above_valence_band_eV": 1.92, "below_conduction_band_eV": 2.12}, {"charges": "+3/+1", "above_valence_band_eV": 2.52, "below_conduction_band_eV": 1.52}, {"charges": "+1/-1", "above_valence_band_eV": null, "below_conduction_band_eV": null}, {"charges": "-1/-2", "above_valence_band_eV": 3.26, "below_conduction_band_eV": 0.77}]}, "structure": {"cell": {"a": 6.854, "b": 6.099, "c": 9.761, "beta": 93.83}, "sites": [["Ca", "4e", 0.076, 0.1419, 0.1495], ["Ca", "4e", 0.3529, 0.7175, 0.8047], ["Ca", "4e", 0.3729, 0.2069, 0.9238], ["Al", "4e", 0.1601, 0.5904, 0.0601], ["N", "4e", 0.1033, 0.0389, 0.3823], ["N", "4e", 0.2585, 0.6242, 0.5288], ["N", "4e", 0.3397, 0.0685, 0.6762]], "relaxed_in": "r²SCAN", "starting_structure": "a calculated one from the Materials Project"}, "ground_state": {"method": "r²SCAN", "program": "our DFT code", "energy_above_hull_meV_per_atom": 0, "magnetic_order": "none"}, "notes_on_the_results": {"notes": ["Charges from +4 to −2 were calculated, in a supercell of 112 atoms whose images lie 12.2 Å apart. There, at one mean-value k-point, away from Γ, VASP relaxed 25 defect structures with PBEsol, and then, with r²SCAN, the best at each charge that the defect held. A relaxation stops, often at its first step in the second functional, once it is predicted to gain under 4 meV more in the first or 8 meV in the second, and that gain is counted. One that runs out of steps may have up to 50 meV left. The size correction (after Kumagai and Oba) uses a static permittivity of 15 to 22 by axis. Of three sites it is on the one that is lowest at a charge of −2, by 0.06 and 0.79 eV in PBEsol. Its other charges were started only there, and on another site its levels may differ.", "VASP then ran DD-RSH-CAM on seven of the defect's structures and on the perfect cell, with the atoms held. Those are the states that were stable in r²SCAN or might become so, and the hybrid hasn't tested any other charge. The valence-band top is the perfect cell's highest level, moved by r²SCAN's step from its k-point to the true top, and the gap of 4.0 eV is DD-RSH-CAM's by our DFT code. DD-RSH-CAM's share of exact exchange falls from 100% at short range to 19% at long range, which is the inverse of the crystal's electronic permittivity, and is half way between at 0.4 Å.", "The study in r²SCAN has these doubts. The closed shell at a charge of 0 came out unstable beside a stable open one, from whose structure it wasn't started. So a lower form or spin of it may have been missed, and its energy and levels aren't settled. A separate search, for the crystal's doping limits, found this defect lower, with a formation energy at the valence-band top of −2.60 eV at a charge of +6, −2.32 eV at +5 and −1.49 eV at +4, though perhaps on another site. So a stable charge or a level may be missing or wrong here. The hybrid ran only on its structures, so a level beside a charge of 0 isn't settled here either.", "As the Fermi level rises through the gap, the defect's charge seems to go from +4 to +3, then +1, then −1, then −2. (+4/+3) lies 1.92 eV above the valence-band top and 2.12 eV below the conduction-band bottom. (+3/+1) lies 2.52 eV above the valence-band top and 1.52 eV below the conduction-band bottom. It takes more than one electron at once, but there the charge +2 lies 0.08 eV higher, so near that a negative U isn't shown. (+1/−1) isn't settled, and came out 2.72 eV above the valence-band top and 1.32 eV below the conduction-band bottom. It takes more than one electron at once (negative U), and there the charge 0 lies 0.12 eV higher. (−1/−2) lies 3.26 eV above the valence-band top and 0.77 eV below the conduction-band bottom.", "Counting from the valence-band top, the study from r²SCAN's energies, in HSE06's gap of 3.6 eV, has (+4/+3) at 1.56 eV; (+3/+1) at 2.22 eV; (+1/−1) at 2.42 eV; (−1/−2) at 2.94 eV. That puts (+4/+3) 2.08 eV, (+3/+1) 1.42 eV, (+1/−1) 1.22 eV and (−1/−2) 0.70 eV below HSE06's conduction-band bottom. Not all of that study's levels are settled.", "At a charge of −2, it has 1 Al at 2.34 Å and 6 Ca at 2.59 to 3.06 Å, where N had 1 Al at 1.88 Å and 6 Ca at 2.29 to 3.16 Å, and lies 0.3 Å off the site. At a charge of −1, with one unpaired electron and 33% of the atoms' spin on one Al, it has 1 Al at 2.38 Å and 6 Ca at 2.63 to 3.12 Å, where N had 1 Al at 1.88 Å and 6 Ca at 2.29 to 3.16 Å, and lies 0.3 Å off the site. At a charge of +1, with one unpaired electron and 32% of the atoms' spin on one Al, it has 1 N at 2.03 Å and 1 Ca at 2.65 Å, where N had 1 Al at 1.88 Å and 4 Ca at 2.29 to 2.56 Å (of which 3 Ca are now 2.80 to 3.07 Å away and 1 Al is now 2.53 Å away), and lies 1.2 Å off the site, and one Ca atom has moved 1.1 Å away from the defect's site. At a charge of +3, with one unpaired electron and 35% of the atoms' spin on one Al and one N, it has 2 N at 1.89 to 1.92 Å and 1 Ca at 2.74 Å, where N had 1 Al at 1.88 Å and 4 Ca at 2.29 to 2.56 Å (of which 3 Ca are now 2.77 to 3.41 Å away and 1 Al is now 2.52 Å away), and lies 1.6 Å off the site, and one Ca atom has moved 1.3 Å away from the defect's site. At a charge of +4, it has 2 N at 1.84 to 1.87 Å, where N had 1 Al at 1.88 Å and 4 Ca at 2.29 to 2.56 Å (of which 4 Ca are now 2.76 to 3.51 Å away and 1 Al is now 2.57 Å away), and lies 1.7 Å off the site, and one Ca atom has moved 1.4 Å away from the defect's site.", "No charge more positive than +4 was calculated, though it may reach one, so a level may be missing. Only the nearest neighbours are listed, so longer bonds may be left out."], "on_the_method": {"known_error": "This sort of defect wasn't checked systematically, but donors' levels deeper than 0.1 eV were 0.4 eV from measured ones on average, and anion vacancies' 0.2 eV."}}, "run_times": {"this_property": ["Our DFT code, r²SCAN DFPT permittivity and Born charges with their ground state (28 atoms, 24 k-points, further k-points of its own for the field's response): 89 s on 4 vCPUs (Intel Xeon Platinum 8488C).", "Our DFT code, RPA@r²SCAN dielectric matrix at one q-point with its ground state (28 atoms, 2 k-points, 1,698 empty bands, 150 eV screening cutoff): 44 s on 16 vCPUs (AMD EPYC).", "Our DFT code, DD-RSH-CAM single point (28 atoms, 18 k-points): 84 s on 16 vCPUs (AMD EPYC).", "Our DFT code, DD-RSH-CAM's screened stand-in single point with band energies (28 atoms, 18 k-points, bands at 6 k-points): 3.4 min on 16 vCPUs (AMD EPYC).", "Our DFT code, r²SCAN single point (28 atoms, 24 k-points): 16 s on 4 vCPUs (AMD EPYC).", "Our DFT code, HSE06 single point with band energies (28 atoms, 18 k-points, bands at 6 k-points): 2.1 min on 16 vCPUs (AMD EPYC).", "Our DFT code, r²SCAN single point with band energies (28 atoms, 48 k-points, bands at 4 k-points): 11 s on 16 vCPUs (AMD EPYC).", "Our DFT code, r²SCAN DFPT Γ-point phonons, permittivity and Born charges with their ground state (28 atoms, 24 k-points, further k-points of its own for the field's response): 81 s on 16 vCPUs (AMD EPYC).", "pydefect, finite-size charge corrections, 34 runs: 2 to 4 s each on 4 vCPUs, summing to 77 s.", "Its runs, timed or not, include those on the perfect crystal, and the semilocal search for the defect's structures."]}}